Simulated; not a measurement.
{"formula": "K3InF4", "space_group": "Pmn2_1", "property": "refractive index and optical absorption", "method": {"name": "r²SCAN by independent particles, moved to HSE06's gap, without excitons, local fields, phonons or spin–orbit coupling", "program": "dft", "known_error": "In our tests on 54 crystals with direct gaps over 1.2 eV, it missed the refractive index measured below the gap by 3% on average, while Abbe numbers were about a quarter too high, and absorption near the edge was often only half the measured."}, "notes": ["The onsets rest on HSE06's gap, which is too narrow in such halides, and leave out excitons, which lower a real edge and so take back part of that error. In our tests on five, that gap lay from 1.5 eV under the measured edge of absorption to 0.3 above it.", "Coordinates of k are in the reciprocal axes of the conventional cell.", "The remaining notes are on the crystal's structure and ground state.", "The gap of a halide in r²SCAN is typically 25 to 35% too narrow, by our tests."], "values": {"refractive_index_at_long_wavelengths": 1.62, "electronic_permittivity": 2.63, "refractive_index_at_589_nm": 1.67, "refractive_index_at_589_nm_by_polarisation": {"along a": 1.67, "along b": 1.68, "along c": 1.65}, "birefringence_at_long_wavelengths": 0.021, "birefringence_at_589_nm": 0.028, "abbe_number": 19, "onset_of_direct_absorption_at_1_per_μm_eV": 4.47, "onset_above_band_gap_eV": 0.3, "onset_of_direct_absorption_at_10_per_μm_eV": 4.48, "direct_absorption_at_589_nm_per_μm": 0, "efficiency_of_an_ideal_solar_cell_0.5_μm_thick_by_direct_absorption_percent": 0.0}, "structure": {"cell": {"a": 10.377, "b": 5.406, "c": 5.565}, "sites": [["K", "2a", 0, 0.2343, 0], ["K", "4b", 0.2514, 0.2558, 0.4908], ["In", "2a", 0, 0.7373, 0.526], ["F", "2a", 0, 0.1435, 0.4748], ["F", "2a", 0, 0.7238, 0.1355], ["F", "4b", 0.2495, 0.2386, 0.9745]], "relaxed_in": "r²SCAN", "starting_structure": "a calculated one from the Alexandria database"}, "ground_state": {"method": "r²SCAN", "program": "dft", "energy_above_hull_meV_per_atom": 71, "magnetic_order": "none"}, "notes_on_the_results": {"notes": ["Every transition is moved up by 0.58 eV, which makes the least direct gap 4.47 eV, as in HSE06. The band gap in HSE06 is 4.17 eV, and without phonons nothing is absorbed between the two.", "The transition across r²SCAN's least direct gap, at a point near k = (0, 0.5, 0.47), is allowed: its Kane energy 2|p|²/m is 2.19 eV, as a mean over polarisations (0.00 along a, 4.4 along b and 2.1 along c). Several states lie at each end, and the Kane energy is summed over those at one end.", "Some polarisation reaches 1 per μm at 4.47 eV, and at 4.55 eV all of them do, a spread of 0.09 eV. By axis, it is first reached at 4.55 eV along a, 4.47 eV along b and 4.47 eV along c.", "Up to 11 eV, the mean ε₂, smoothed by 0.1 eV, has peaks of 3.7 at 4.8 eV, 3.9 at 5.3 eV, 1.2 at 8.2 eV and 1.7 at 8.8 eV."]}, "run_times": {"this_property": ["HSE06 single point with band energies (16 atoms, 18 k-points, bands at 7 k-points): 10 s on 16 vCPUs (AMD EPYC).", "r²SCAN single point with independent-particle optics (16 atoms, 75 k-points, 129 bands, k·p interpolation between the k-points): 27 s on 4 vCPUs (AMD EPYC).", "r²SCAN single point with independent-particle optics (16 atoms, 75 k-points, 1 k-point for the optics, 33 empty bands): 16 s on 4 vCPUs (AMD EPYC).", "Together these used 5.5 vCPU-minutes."]}}